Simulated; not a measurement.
{"formula": "C18H28N2O2", "space_group": "P-1", "property": "effective masses", "method": {"name": "r²SCAN+rVV10 without spin–orbit coupling or phonons, as the bare bands' conductivity masses, averaged over each edge's carriers at 300 K", "program": "The DFT code and BoltzTraP2 26.3.1"}, "notes": ["A carrier's mass is the harmonic mean over directions.", "The distance to the next band is the least at one k-point, among the states within 0.1 eV of the edge.", "Values are capped at 50 mₑ. A heavier mass is only rough, and the interpolation's noise can make it far too light.", "Coordinates of k are in the reciprocal axes of the conventional cell.", "The remaining notes are on the crystal's structure and ground state.", "In a crystal of molecules, the gap in r²SCAN+rVV10 was typically 35 to 45% narrower than by G₀W₀ in our tests."], "caution": "Some of these results are doubtful; see the notes after them.", "structure": {"cell": {"a": 6.072, "b": 8.109, "c": 8.548, "alpha": 70.68, "beta": 81.69, "gamma": 80.09}, "sites": [["C", "2i", -0.0029, 0.1992, 0.1028], ["C", "2i", 0.0392, 0.1687, 0.2819], ["C", "2i", 0.2156, 0.1691, 0.9972], ["C", "2i", 0.24, 0.2461, 0.4658], ["C", "2i", 0.333, 0.5549, 0.3902], ["C", "2i", 0.3824, 0.2821, 0.0124], ["C", "2i", 0.3776, 0.376, 0.4819], ["C", "2i", 0.4153, 0.2459, 0.1938], ["C", "2i", 0.4548, 0.6761, 0.4098], ["H", "2i", 0.0831, 0.6653, 0.9502], ["H", "2i", 0.1162, 0.7999, 0.6449], ["H", "2i", 0.1009, 0.0279, 0.3401], ["H", "2i", 0.1205, 0.888, 0.8986], ["H", "2i", 0.0751, 0.2597, 0.5352], ["H", "2i", 0.1408, 0.5049, 0.2607], ["H", "2i", 0.1836, 0.1992, 0.8674], ["H", "2i", 0.2866, 0.0295, 0.0419], ["H", "2i", 0.3214, 0.1102, 0.5213], ["H", "2i", 0.3187, 0.4219, 0.9582], ["H", "2i", 0.419, 0.8138, 0.3365], ["H", "2i", 0.4917, 0.1074, 0.2468], ["H", "2i", 0.4696, 0.6707, 0.7932], ["H", "2i", 0.4553, 0.7409, 0.0561], ["O", "2i", 0.1723, 0.6129, 0.2812], ["N", "2i", 0.2025, 0.2779, 0.2916]], "relaxed_in": "r²SCAN+rVV10", "starting_structure": "a measured one from the Crystallography Open Database"}, "values": {"electron_mass_mₑ": 2.8, "electron_masses_by_direction_mₑ": {"at 3° from a": 1.2, "at 12° from c": 5.4, "at 4° from the normal to the ac plane": 24}, "electron_density_of_states_mass_mₑ": 3.7, "effective_density_of_conduction_states_at_300_K_per_cm3": 1.8e+20, "conduction_bottom_at": "zone-boundary point k = (0.5, 0.5, 0)", "distance_to_the_next_conduction_band_eV": 0.74, "hole_mass_mₑ": 9.7, "hole_masses_by_direction_mₑ": {"along a": 3.2, "at 10° from c": "over 50", "at 5° from the normal to the ac plane": "over 50"}, "hole_density_of_states_mass_mₑ": 13, "effective_density_of_valence_states_at_300_K_per_cm3": 1.2e+21, "valence_top_at": "zone-boundary point k = (0, 0.5, 0)", "distance_to_the_next_valence_band_eV": 0.78}, "ground_state": {"method": "r²SCAN+rVV10", "program": "dft", "energy_above_hull_meV_per_atom": 120, "magnetic_order": "none"}, "notes_on_the_results": {"notes": ["Holes, whose edge lies at the zone-boundary point k = (0, 0.5, 0): 3.24 mₑ along a, 1600 at 10° from c and 2500 at 5° from the normal to the ac plane, with a harmonic mean of 9.69. Their density-of-states mass, with all bands and valleys, is 12.9 mₑ. At the edge's own wavevector, the next band lies 0.87 eV lower. Among the states within 0.1 eV of the edge, that vertical distance falls to about 0.78 eV.", "The remaining notes are on the crystal's structure and ground state.", "Its volume ends 8% smaller than in the measured structure from which it began. The calculation leaves out thermal and zero-point expansion."], "on_the_method": {"known_error": "We have no test on crystals of molecules or on bands as narrow as its holes', whose masses depend strongly on the functional, and whose real carriers often hop as small polarons."}}, "run_times": {"this_property": ["r²SCAN+rVV10 single point with band energies, 5 runs (50 atoms, 24 k-points): from 9 s (bands at 76 k-points) to 23 s (bands at 320 k-points) on 16 vCPUs (AMD EPYC), summing to 88 s.", "BoltzTraP2, band interpolation and Boltzmann transport (50 atoms, 2 bands, 601 irreducible k-points): 5 s on 4 vCPUs (Intel Xeon).", "Together these used 24 vCPU-minutes."]}}